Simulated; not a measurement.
{"material": "amorphous Ca₀.₇Al₀.₃O₁.₁₅ on 4H-SiC", "family": "amorphous insulators on GaN and silicon carbide", "design": {"channel": "4H-SiC", "host": "Ca", "guest": "Al", "share": 0.3, "nitrogen": 0}, "what": "band alignment of amorphous Ca₀.₇Al₀.₃O₁.₁₅ on 4H-SiC(0001)", "method": "The line-up is the mean of 10 stacks in r²SCAN, and the insulator's edges are the median of 6 vibrating cells in dielectric-dependent PBE0. All were quenched with the learned potential PET-MAD. The channel's edges are HSE06's, with spin–orbit coupling. The code is our DFT code, but for the channel's lattice and spin–orbit shift and the permittivity, which are VASP's. The interfaces are abrupt, with no interlayer. A stack has a gap if r²SCAN gives it over 0.3 eV at its one k-point. The others are averaged in, and the barriers are unsound if they are the majority. The optical permittivity is from r²SCAN in VASP.", "check_against_measurements": {"summary": "Barriers for holes were compared with 18 photoemission values from three groups, mostly of simple oxides on GaN. A change of insulator within one group's values was 0.63 eV off, against 1.03 eV for predicting no change, but among the metal oxides alone it was hardly better than predicting no change. Barriers for electrons failed the same check (1.6 eV off, no better than no change), and oxynitrides, the interface's own dipole and the other properties are unchecked.", "properties": {"barrier for holes": {"bar": "missed, with an error in a change of 0.63 eV, where 0.5 was allowed and predicting no change gives 1.03", "least_change_taken_as_resolved": "0.65 eV"}}, "failed": {"barrier for electrons": "an error in a change of 1.63 eV, against a bar of 0.50 and 1.60 for predicting no change"}}, "known_limit": "Against 12 measured cases on GaN and SiC, ten of this method's conduction edges were within about 0.8 eV, as often high as low. MgO's was about 3 eV too low, and that of an oxide of Al and Ti 1.5 eV too high. So a change in the barrier for electrons between insulators was no better than predicting none.", "caveats": ["By our own rule, a cell is partly crystallised if its cations' strongest Bragg peak is over half a perfect crystal's. Glassy ones have 0.15 to 0.4 of it, and some lie between.", "The hybrid's gaps of these glasses can miss those of real films by about 2 eV either way. Silica's is 9.9 eV against a measured 8.9 (Afanas'ev and Stesmans, 2000), and MgO's barriers on GaN are 2.3 eV for holes and 0.1 for electrons, against a measured 1.2 and 2.8 (Supardan and colleagues, 2019)."], "percent_of_stacks_with_a_gap": 100.0, "channel_gap_ev": 3.137, "values": {"electron_barrier_ev": 0.235, "hole_barrier_ev": 2.322, "insulator_gap_ev": 5.695}, "standard_errors_of_sampling": {"electron_barrier_ev": 0.201, "hole_barrier_ev": 0.212, "insulator_gap_ev": 0.066}, "partly_crystallised_but_counted_with_the_rest": {"stacks": "0 of 10", "cells_of_the_glass": "0 of 6"}, "definitions": "The barrier for holes is the channel's valence edge less the insulator's, and that for electrons is the insulator's conduction edge less the channel's. By our own rule, the glass's valence edge passes over one filled level for every 20 anions, which in oxides usually puts it 0.2 to 0.7 eV under the highest, and with nitrogen can put it further. Its conduction edge passes over up to as many empty levels that are spread over fewer than ten atoms.", "run_times": ["r²SCAN and HSE06 on the channel's crystal in our DFT code (8 atoms): 8 s on 16 vCPUs (Intel Xeon).", "melt, quench and vibrations of the glass with PET-MAD, 6 runs (116 atoms): 1,738 to 2,181 s each on 4 vCPUs (AMD EPYC, Intel Xeon).", "r²SCAN relaxation of the glass in our DFT code, 6 runs (116 atoms): 203 to 557 s each on 16 vCPUs (Intel Xeon).", "levels of the glass in our DFT code, once with HSE06 and twice with dielectric-dependent PBE0, 6 runs (116 atoms): 279 to 440 s each on 16 vCPUs (AMD EPYC, Intel Xeon).", "melt and quench of the insulator on the channel with PET-MAD, 10 runs (294 atoms): 1,070 to 1,887 s each on 16 vCPUs (AMD EPYC, Intel Xeon).", "r²SCAN relaxation of the stack in our DFT code, 10 runs (390 atoms): 226 to 689 s each on 16 vCPUs (AMD EPYC, Intel Xeon)."]}